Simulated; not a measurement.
{"formula": "Ba2CoF6", "space_group": "P-1", "property": "band gap", "method": {"name": "HSE06, without phonons or spin–orbit coupling", "program": "dft", "known_error": "In our tests on 44 magnetic insulators of 3d metals, HSE06 missed the measured gap, mostly an edge of absorption, by 0.7 eV on average, and was usually too wide."}, "notes": ["Excitations within a partly filled d shell can absorb light far below this gap.", "Coordinates of k are in the reciprocal axes of the conventional cell.", "The remaining notes are on the crystal's structure and ground state.", "The crystal's structure is within 0.1 Å of space group Cmce.", "r²SCAN+U can choose the wrong magnetic order, or give one to a crystal that really has none.", "With a U, an order of the d orbitals can distort a crystal far more than it really does."], "values": {"band_gap_eV": 5.06, "gap_type": "direct", "valence_top_at": "zone-boundary point k = (0, 0, 0.5)", "conduction_bottom_at": "zone-boundary point k = (0, 0, 0.5)", "least_direct_gap_eV": 5.06, "sizes_of_the_largest_moments_within_atomic_spheres_μB": {"Co": 2.6}}, "structure": {"cell": {"a": 5.771, "b": 5.772, "c": 8.658, "alpha": 109.36, "beta": 90.04, "gamma": 90.17}, "sites": [["Ba", "2i", 0.0014, 0.3468, 0.6961], ["Ba", "2i", 0.4995, 0.1516, 0.3018], ["Co", "1a", 0, 0, 0], ["Co", "1e", 0.5, 0.5, 0], ["F", "2i", 0.0017, 0.1195, 0.2403], ["F", "2i", 0.1982, 0.6982, 0], ["F", "2i", 0.2499, 0.5017, 0.4997], ["F", "2i", 0.2505, 0.0013, 0.5001], ["F", "2i", 0.3055, 0.1931, 0.9974], ["F", "2i", 0.4994, 0.3816, 0.7599]], "relaxed_in": "r²SCAN+U (U = 2.3 eV on Co)", "starting_structure": "a guess, made by putting other elements into another crystal's structure, and relaxing or resizing it with learned potentials"}, "ground_state": {"method": "r²SCAN+U", "program": "dft", "energy_above_hull_meV_per_atom": 2, "band_gap_eV": 3.87, "magnetic_order": "ferrimagnetic"}, "notes_on_the_results": {"notes": ["Both edges belong to the spin of the positive moments.", "The valence bands are as high at Γ, to within 0.01 eV.", "The conduction bands are as low at the zone-boundary point k = (0.5, 0, 0), to within 0.01 eV.", "The remaining notes are on the crystal's structure and ground state.", "The crystal's relaxation began in space group Cmce with 18 atoms in the primitive cell, and didn't keep that symmetry.", "Its opposed Co moments are equal, as in an antiferromagnet, and it counts as ferrimagnetic only because no symmetry relates their sites."]}, "run_times": {"this_property": ["HSE06 single point with band energies (18 atoms, 24 k-points, bands at 4 k-points, spin-polarised): 79 s on 16 vCPUs (AMD EPYC)."]}}